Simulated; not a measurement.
{"formula": "AuAsOS", "space_group": "P2_1", "property": "point defect", "of": {"defect": "O vacancy", "site": ["O", "2a", 0.0804, -0.077, 0.466]}, "method": {"name": "r²SCAN supercell at one k-point, searched from several starting structures in PBEsol, corrected for its size, and set against HSE06's band edges", "program": "VASP 6.6.1, with our DFT code for the band edges and the permittivity, and pydefect 0.10.1 for the correction", "known_error": "Seven anion vacancies' levels were 0.6 eV from measured ones on average; formation energies were 0.5 eV off for Schottky and Frenkel pairs, nearly all in halides, and a like calculation of neutral oxygen vacancies was 0.8 eV off."}, "notes": ["The remaining notes are on the crystal's structure and ground state.", "In our tests on compounds of Rh, Ir, Pd, Pt or Au with oxygen or a halogen, the gap in r²SCAN was typically 30 to 50% narrower than HSE06's, which may itself be too wide.", "With spin–orbit coupling a gap in r²SCAN is usually too narrow, so it needn't be nearer the real one than the gap without."], "caution": "Some of these results are doubtful; see the notes after them.", "values": {"host_band_gap_eV": 2.87, "stable_charges": [2, 1, 0], "further_charges_may_be_stable": true, "transition_levels": [{"charges": "+2/+1", "above_valence_band_eV": 0.3, "below_conduction_band_eV": 2.57}, {"charges": "+1/0", "above_valence_band_eV": 0.64, "below_conduction_band_eV": 2.22}], "formation_energy_with_fermi_level_at_valence_band_top_eV": {"+2": 0.11, "+1": 0.41, "0": 1.05}, "formation_energy_with_fermi_level_in_mid_gap_eV": 1.05, "growth_for_these_energies": {"favours_the_defect": "most", "chemical_potentials_from_elements_at_0_K_eV": {"O": -1.95}, "in_equilibrium_with": ["the phases into which the crystal would decompose, in its place", "solid As₂O₃ from the Materials Project", "solid AuS from our own calculations", "solid Au₂AsS₂ from our own calculations"]}, "unpaired_electrons": {"+2": 0, "+1": 1, "0": 0}, "capture_of_a_carrier": {"charge_before": 1, "captures": "electron", "zero_phonon_line_eV": 2.22, "relaxation_energy_eV": 0.32, "mean_phonon_energy_meV": 51, "huang_rhys_factor": null, "classical_barrier_to_nonradiative_capture_eV": 2.79, "emission_peak_if_radiative_eV": 1.9, "emission_width_at_300_K_eV": 0.35}}, "structure": {"cell": {"a": 6.607, "b": 4.559, "c": 12.325, "beta": 98.16}, "sites": [["Au", "2a", 0.0544, 0, 0.1866], ["Au", "2a", 0.3406, 0.2102, -0.0003], ["As", "2a", 0.0335, 0.7502, 0.5926], ["As", "2a", 0.452, 0.3899, 0.7046], ["O", "2a", 0.0804, -0.077, 0.466], ["O", "2a", 0.2971, 0.6286, 0.6151], ["S", "2a", 0.2229, 0.2003, 0.8141], ["S", "2a", 0.3598, 0.2465, 0.1874]], "relaxed_in": "r²SCAN", "starting_structure": "a calculated one from the Open Quantum Materials Database"}, "ground_state": {"method": "r²SCAN", "program": "our DFT code", "energy_above_hull_meV_per_atom": 65, "magnetic_order": "none"}, "notes_on_the_results": {"notes": ["Charges from +2 to 0 were calculated, in a supercell of 64 atoms whose images lie 11.3 Å apart. There, at one mean-value k-point, away from Γ, VASP relaxed eight defect structures with PBEsol, and then, with r²SCAN, the best at each charge that the defect held. A relaxation stops, often at its first step in the second functional, once it is predicted to gain under 4 meV more in the first or 8 meV in the second, and that gain is counted. One that runs out of steps may have up to 50 meV left. The size correction (after Kumagai and Oba) uses a static permittivity of 6.1 to 8.6 by axis. Of two sites it is on the one that is lowest at a charge of +2, by 0.20 eV in PBEsol. Its other charges were started only there, and on another site its levels may differ.", "Aligned by the mean electrostatic potential, HSE06's valence-band top lies 0.32 eV below r²SCAN's, and its conduction-band bottom 0.25 eV above r²SCAN's, whose gap is 2.29 eV with the supercell's settings. These values leave out spin–orbit coupling, which narrows the ground state's gap by 0.14 eV. Unless it is said below, a deep level stays put while those edges move, so its depth changes by that edge's shift.", "At a charge of +2, its 2 nearest As (at first 1.78 to 1.81 Å away) move about 0.55 Å outwards. At a charge of +1, with one unpaired electron and 48% of the atoms' spin on two As and one Au, its 2 nearest As (at first 1.78 to 1.81 Å away) move by up to 0.3 Å outwards and 0.6 Å inwards. At a charge of 0, its 2 nearest As (at first 1.78 to 1.81 Å away) move by up to 0.1 Å outwards and 0.6 Å inwards.", "These energies put the crystal 65 meV per atom above its competing phases of other formulas, so it is taken as level with them, which narrows the chemical potentials' range or fixes them.", "At a charge of +1 the defect can capture an electron from the conduction-band bottom, which frees 2.22 eV. The atoms then move, by 9.7 amu^½ Å in mass-weighted distance, and give 0.32 eV to phonons, so the emission peaks at 1.90 eV. Of that relaxation, 0.07 eV is the correction for the cell's size, mostly for the ions' polarisation beyond it. The motion and its forces are only those within the cell. By the forces that set off that motion, the phonons' mean energy is 51 meV, and so the Huang–Rhys factor is 6.3. That makes the band 0.30 eV wide at half its height in the cold, and 0.35 eV at 300 K. The two states' parabolas cross 2.8 eV up, which is the classical barrier to capture without light. Any error in HSE06's gap passes into these energies. Stiff modes rule the phonons' mean energy, and far softer ones the atoms' motion, so that Huang–Rhys factor can't be trusted. The electron is taken from its band's edge, though by this method it first traps itself in this crystal, by perhaps 0.21 eV, which would lower the zero-phonon line by as much. In our tests in GaN, this method's emission peaks were 0.15 to 0.9 eV too low.", "No run was made at a negative charge, since the search stops where PBEsol shows no level of the defect's own for more electrons, so such a state isn't ruled out.", "O₂ is taken as no richer than at 1000 K and 1 bar, and all else is at 0 K. No growth is in equilibrium with so unstable a crystal. Its own atoms' chemical potentials are on average 0.07 eV higher than those that are used, and one element's may be many times that, which would shift the formation energies, but not the levels.", "The level (+2/+1) lies inside r²SCAN's own valence band, and would leave the gap if it moved with that edge to HSE06's. HSE06 often makes so wide a gap too narrow, by a few tenths of an eV or, in the widest, by over 2 eV, so levels may lie further from one edge or both than is given, and one just inside the true gap may be missed. The edges' error also passes into the formation energies of charged states, and of those with a shallow or localised carrier.", "The remaining notes are on the crystal's structure and ground state.", "The crystal's relaxation moved far from the starting structure."]}, "run_times": {"this_property": ["Our DFT code, r²SCAN single point (16 atoms, 32 k-points): 29 s on 4 vCPUs (Intel Xeon).", "Our DFT code, HSE06 single point with band energies (16 atoms, 32 k-points, bands at 6 k-points): 2.5 min on 16 vCPUs (AMD EPYC).", "Our DFT code, r²SCAN single point with band energies (16 atoms, 70 k-points, bands at 4 k-points): 69 s on 4 vCPUs (Intel Xeon).", "Our DFT code, r²SCAN DFPT Γ-point phonons, permittivity and Born charges with their ground state (16 atoms, 40 k-points, further k-points of its own for the field's response): 53 s on 16 vCPUs (AMD EPYC).", "pydefect, finite-size charge corrections, 8 runs: 2 to 3 s each on 4 vCPUs, summing to 20 s.", "Its runs, timed or not, include those on the perfect crystal, and any on an element, but not those behind its hull of competing phases."]}}